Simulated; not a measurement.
{"formula": "MgCr2HfS6", "space_group": "R3", "property": "effective masses", "method": {"name": "r²SCAN without spin–orbit coupling or phonons, as the bare bands' conductivity masses, averaged over each edge's carriers at 300 K", "program": "The DFT code and BoltzTraP2 26.3.1", "known_error": "We have no test on magnets, whose masses depend strongly on the functional."}, "notes": ["A carrier's mass is the harmonic mean over directions.", "The distance to the next band is the least at one k-point, among the states within 0.1 eV of the edge.", "A density-of-states mass is that of one band with both spins which would hold as many carriers.", "The moments are held in their order, which a real crystal may have lost at 300 K. Another order, even of nearly the same energy, can halve or double a heavy mass.", "Coordinates of k are in the reciprocal axes of the conventional cell.", "The remaining notes are on the crystal's structure and ground state.", "r²SCAN can choose the wrong magnetic order, or give one to a crystal that really has none."], "caution": "The crystal's structure or ground state is in some doubt; see the notes after the results.", "values": {"electron_mass_mₑ": 1.2, "electron_masses_by_direction_mₑ": {"in the ab plane": 1.1, "along c": 1.3}, "electron_density_of_states_mass_mₑ": 1.9, "effective_density_of_conduction_states_at_300_K_per_cm3": 6.6e+19, "conduction_bottom_at": "zone-boundary point k = (0, 0.5, 1)", "distance_to_the_next_conduction_band_of_its_spin_eV": 0.35, "distance_to_the_conduction_bottom_of_the_other_spin_eV": 0.7, "hole_mass_mₑ": 2.7, "hole_masses_by_direction_mₑ": {"in the ab plane": 4.6, "along c": 1.5}, "hole_density_of_states_mass_mₑ": 1.7, "effective_density_of_valence_states_at_300_K_per_cm3": 5.8e+19, "valence_top_at": "Γ", "distance_to_the_next_valence_band_of_its_spin_eV": 0.06, "distance_to_the_valence_top_of_the_other_spin_eV": 0.09}, "structure": {"cell": {"a": 6.219, "c": 16.893}, "sites": [["Mg", "3a", 0, 0, 0], ["Cr", "3a", 0, 0, 0.1939], ["Cr", "3a", 0, 0, 0.6942], ["Hf", "3a", 0, 0, 0.5038], ["S", "9b", 0.0306, 0.3469, 0.7689], ["S", "9b", 0.0358, 0.6895, 0.2691]], "relaxed_in": "r²SCAN", "starting_structure": "a calculated one from the Alexandria database"}, "ground_state": {"method": "r²SCAN", "program": "dft", "energy_above_hull_meV_per_atom": 91, "magnetic_order": "ferromagnetic"}, "notes_on_the_results": {"notes": ["The remaining notes are on the crystal's structure and ground state.", "Without a U, the gap in r²SCAN of a compound with moments on an open d shell can be several times too narrow."]}, "run_times": {"this_property": ["r²SCAN single point with band energies, 5 runs (10 atoms, 256 k-points, spin-polarised): from 20 s (bands at 56 k-points) to 59 s (bands at 320 k-points) on 16 vCPUs (AMD EPYC), summing to 3.4 min.", "BoltzTraP2, band interpolation and Boltzmann transport (10 atoms, 8 bands, 579 irreducible k-points): 11 s on 4 vCPUs (AMD EPYC).", "Together these used 56 vCPU-minutes."]}}